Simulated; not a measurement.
{"formula": "C28H28CdCl2N8", "space_group": "P-1", "property": "band gap under pressure", "method": {"name": "r²SCAN+rVV10, from cells of slightly less and more volume with the shape and atoms relaxed, at 0 K", "program": "dft", "known_error": "In our tests of r²SCAN on nine mostly stiff crystals without moments, the gap's dE/d ln V was on average 1.0 eV from the measured one and its dE/dP 7 meV per GPa, though a soft crystal's error per GPa can be many times that."}, "notes": ["The remaining notes are on the crystal's structure and ground state.", "The gap in r²SCAN+rVV10 is typically 20 to 30% too narrow, by our tests."], "caution": "Some of these results are doubtful; see the notes after them.", "structure": {"cell": {"a": 7.772, "b": 8.842, "c": 11.107, "alpha": 110.57, "beta": 91.05, "gamma": 108.95}, "sites": [["Cd", "1a", 0, 0, 0], ["C", "2i", 0.01, 0.2075, 0.3149], ["C", "2i", 0.0433, 0.3039, 0.8645], ["C", "2i", 0.0568, 0.6064, 0.1618], ["C", "2i", 0.0773, 0.708, 0.5937], ["C", "2i", 0.2231, 0.7877, 0.7898], ["C", "2i", 0.2338, 0.8125, 0.1052], ["C", "2i", 0.3019, 0.0668, 0.5174], ["C", "2i", 0.3591, 0.6266, 0.6073], ["C", "2i", 0.369, 0.14, 0.6499], ["C", "2i", 0.3919, 0.6319, 0.3838], ["C", "2i", 0.3928, 0.635, 0.1591], ["C", "2i", 0.3914, 0.1415, 0.4342], ["C", "2i", 0.4563, 0.7058, 0.5165], ["C", "2i", 0.4757, 0.71, 0.3002], ["N", "2i", 0.0686, 0.8248, 0.1003], ["N", "2i", 0.0818, 0.8412, 0.8068], ["N", "2i", 0.2243, 0.7048, 0.6621], ["N", "2i", 0.2324, 0.6818, 0.1413], ["H", "2i", 0.0189, 0.4938, 0.1868], ["H", "2i", 0.0519, 0.6538, 0.489], ["H", "2i", 0.1313, 0.1783, 0.3284], ["H", "2i", 0.1879, 0.3256, 0.8631], ["H", "2i", 0.1812, 0.9501, 0.4787], ["H", "2i", 0.2752, 0.5112, 0.3444], ["H", "2i", 0.2879, 0.4876, 0.5564], ["H", "2i", 0.3011, 0.0799, 0.7147], ["H", "2i", 0.3282, 0.8058, 0.8639], ["H", "2i", 0.3561, 0.8953, 0.0846], ["H", "2i", 0.3438, 0.0816, 0.3302], ["H", "2i", 0.3482, 0.4941, 0.1209], ["H", "2i", 0.4552, 0.648, 0.6897], ["H", "2i", 0.4906, 0.6837, 0.1003], ["Cl", "2i", 0.3513, 0.1978, 0.0726]], "relaxed_in": "r²SCAN+rVV10", "starting_structure": "a measured one from the Crystallography Open Database"}, "values": {"gap_slope_with_pressure_meV_per_GPa": null, "gap_slope_with_log_volume_eV": null, "least_direct_gap_slope_with_log_volume_eV": null, "hydrostatic_bulk_modulus_GPa": null}, "ground_state": {"method": "r²SCAN+rVV10", "program": "dft", "energy_above_hull_meV_per_atom": 188, "band_gap_eV": 4.05, "magnetic_order": "none"}, "notes_on_the_results": {"notes": ["Under pressure the cell's shape doesn't follow smoothly, so the numbers that follow may be far off, and don't count as results. With 2% less and more volume (steps of 0.02 in ln V), and the shape and atoms relaxed, the pressure changes by +0.31 and −0.25 GPa, which is a bulk modulus of 14.0 GPa. Each 1% of volume changes a by 0.39%, b by 0.03% and c by −0.05%, and the angles too. The r²SCAN+rVV10 gap changes by +45 meV when squeezed and by −35 meV when stretched, so dE/d ln V is −2.00 eV and dE/dP is 142.4 meV per GPa. The least direct gap changes by +44 meV when squeezed and by −34 meV when stretched, so its dE/d ln V is −1.94 eV and its dE/dP is 138.3 meV per GPa."]}, "run_times": {"this_property": ["r²SCAN+rVV10 relaxation in a fixed cell, 11 runs (67 atoms, 60 k-points): from 33 s (1 step) to 1.9 min (10 steps) on 16 vCPUs (AMD EPYC), summing to 16 min.", "r²SCAN+rVV10 single point with band energies, 3 runs (67 atoms, 18 k-points, bands at 65 k-points): 30 to 34 s each on 16 vCPUs (AMD EPYC), summing to 95 s.", "Together these used 4.6 vCPU-hours."]}}